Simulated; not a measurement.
{"material": "Os(0001) on AlN(10−10) (wurtzite structure)", "family": "metal films on covalent crystals", "design": {"metal": "Os(0001)", "substrate": "AlN(10-10)"}, "interface": "Os(0001) on AlN(10−10) (wurtzite structure)", "metal_structure": "hcp", "model": "A clean film on a clean face, at 0 K. It is strained to a common cell with at least six of its atoms to a layer, and never to a smaller one or a multiple of that, even where the two lattices match, so it usually meets the face at many different sites. The work of adhesion is the work to part them, or twice the metal's surface energy if that is less. The contact angle follows from it by the Young–Dupré equation.", "method": "r²SCAN+rVV10 with PAW at 450 eV, in the DFT code. The learned potential PET-MAD searched for the face's reconstruction and the film's placing, and DFT relaxed the lowest that it found, with the ceramic's lower half held and the film's outer layers rigid. There is no dipole correction. Each material's crystal and surface energy, and an insulator's band edges, were calculated once beforehand, and aren't among this design's timed runs.", "check_against_measurements": {"summary": "This method failed its check. The work of adhesion was compared with published wetting, mostly read at second hand. Nearly all is of liquid drops, whose works were divided by 0.78, the median ratio of the liquids' measured tensions to the calculated surface energies. On 27 pairs, changes were 0.65 J/m² off, where 0.45 was allowed and predicting none gives 0.61, and the values were 0.7 J/m² too high on average, perhaps because the measured faces were oxidised. Changes of metal on one crystal were 0.44 off, against 0.70, and changes of crystal 0.92, against 0.36. The angle was not scored, and the height and the barrier are unchecked. Only six of the listed crystals were compared, and no film of Sb, Bi or a compound.", "properties": {}}, "work_of_adhesion_J_per_m2": 2.83, "work_to_part_J_per_m2": 2.83, "work_to_part_before_sides_relax_J_per_m2": 3.43, "work_to_part_by_PET_MAD_J_per_m2": 2.18, "given_back_as_sides_relax_J_per_m2": {"film": 0.14, "ceramic": 0.46}, "contact_angle_degrees": 103, "metal_surface_energy_J_per_m2": 3.64, "ceramic_surface_energy_mean_of_both_faces_J_per_m2": 2.61, "first_layer_above_highest_ceramic_atom_angstrom": 2.14, "first_layer_to_nearest_ceramic_atom": {"Os–Al": {"least_angstrom": 2.49, "mean_angstrom": 2.81, "film_atoms": 12, "film_atoms_near_the_least": 6, "near_means_within_angstrom": 0.35}, "Os–N": {"least_angstrom": 2.17, "mean_angstrom": 2.8, "film_atoms": 12, "film_atoms_near_the_least": 5, "near_means_within_angstrom": 0.35}}, "in_the_top_angstrom_of_a_cell_of_the_bare_face": "2 N and 2 Al", "area_angstrom2": 77.1, "film_principal_strains": [0.0515, -0.0529], "angle_as_laid_between_film_shortest_in_plane_bond_and_face_shortest_repeat_degrees": 0.0, "k_mesh": [5, 2, 1], "electron_barrier_with_HSE06_edges_eV": 3.35, "ceramic_HSE06_gap_on_its_mesh_eV": 5.63, "barrier_range_over_the_middle_atoms_eV": 0.47, "barrier_definition": "The bulk's HSE06 conduction edge, lined up on the electrostatic potential at the slab's middle atoms, less the slab's r²SCAN+rVV10 Fermi level. The range is the span of those atoms' line-ups. That span is between single sites of a thin, relaxed slab, and isn't the mean's error. In 173 test designs the innermost atoms alone moved the mean by at most about 0.25 eV.", "bulk_HSE06_and_r2SCAN_edges_seconds_on_16_CPUs": 20, "structure_relaxed_by_PET_MAD": {"cell_angstrom": [[0.0, 4.973, 0.0], [-15.515, 0.0, 0.0], [0.0, 0.0, 28.612]], "elements": ["Al", "Al", "Al", "Al", "Al", "N", "N", "N", "N", "N", "Al", "Al", "Al", "Al", "Al", "N", "N", "N", "N", "N", "Al", "Al", "Al", "Al", "Al", "N", "N", "N", "N", "N", "Al", "Al", "Al", "Al", "Al", "N", "N", "N", "N", "N", "Al", "Al", "Al", "Al", "Al", "N", "N", "N", "N", "N", "Al", "Al", "Al", "Al", "Al", "N", "N", "N", "N", "N", "Al", "Al", "Al", "Al", "Al", "N", "N", "N", "N", "N", "Al", "Al", "Al", "Al", "Al", "N", "N", "N", "N", "N", "Os", "Os", "Os", "Os", "Os", "Os", "Os", "Os", "Os", "Os", "Os", "Os", "Os", "Os", "Os", "Os", "Os", "Os", "Os", "Os", "Os", "Os", "Os", "Os", "Os", "Os", "Os", "Os", "Os", "Os", "Os", "Os", "Os", "Os", "Os", "Os", "Os", "Os", "Os", "Os", "Os", "Os", "Os", "Os", "Os", "Os", "Os", "Os"], "positions_angstrom": [[-12.412, 0.126, 5.695], [-9.308, 0.126, 5.695], [-6.206, 0.126, 5.695], [-3.103, 0.126, 5.695], [-15.514, 0.126, 5.695], [-12.412, 1.876, 5.5], [-9.309, 1.876, 5.5], [-6.206, 1.876, 5.5], [-3.103, 1.876, 5.5], [0.0, 1.876, 5.5], [-10.86, 2.459, 6.265], [-7.757, 2.459, 6.265], [-4.654, 2.459, 6.265], [-1.551, 2.459, 6.265], [-13.963, 2.459, 6.265], [-10.86, 4.358, 6.333], [-7.757, 4.358, 6.333], [-4.654, 4.358, 6.333], [-1.551, 4.358, 6.333], [-13.963, 4.358, 6.333], [-10.86, 0.015, 8.169], [-7.757, 0.015, 8.169], [-4.654, 0.015, 8.169], [-1.551, 0.015, 8.169], [-13.963, 0.015, 8.169], [-10.86, 1.901, 8.143], [-7.757, 1.901, 8.143], [-4.654, 1.901, 8.143], [-1.552, 1.901, 8.143], [-13.963, 1.901, 8.143], [-12.412, 2.483, 9.022], [-9.309, 2.483, 9.022], [-6.206, 2.483, 9.022], [-3.103, 2.483, 9.022], [0.0, 2.483, 9.022], [-12.412, 4.38, 9.022], [-9.309, 4.38, 9.022], [-6.206, 4.38, 9.022], [-3.103, 4.38, 9.022], [0.0, 4.38, 9.022], [-12.412, 4.973, 10.84], [-9.309, 4.971, 10.854], [-6.207, 4.973, 10.838], [-3.101, 4.978, 10.814], [-0.003, 4.977, 10.815], [-12.414, 1.899, 10.826], [-9.308, 1.9, 10.833], [-6.202, 1.899, 10.825], [-3.098, 1.897, 10.813], [-0.004, 1.897, 10.813], [-10.864, 2.488, 11.706], [-7.75, 2.489, 11.706], [-4.642, 2.495, 11.681], [-1.552, 2.497, 11.676], [-13.974, 2.494, 11.682], [-10.863, 4.387, 11.781], [-7.754, 4.387, 11.778], [-4.643, 4.386, 11.719], [-1.553, 4.386, 11.708], [-13.976, 4.385, 11.722], [-10.899, 4.974, 13.611], [-7.714, 4.974, 13.607], [-4.6, 4.971, 13.524], [-1.556, 4.973, 13.506], [-14.022, 4.97, 13.529], [-10.882, 1.883, 13.504], [-7.728, 1.883, 13.505], [-4.609, 1.874, 13.474], [-1.554, 1.871, 13.47], [-14.008, 1.874, 13.474], [-12.475, 2.49, 14.342], [-9.305, 2.467, 14.361], [-6.139, 2.493, 14.344], [-3.07, 2.497, 14.356], [-15.551, 2.497, 14.354], [-12.509, 4.352, 14.405], [-9.301, 4.346, 14.505], [-6.109, 4.353, 14.4], [-3.062, 4.353, 14.374], [-0.052, 4.353, 14.376], [-15.756, 4.352, 16.514], [-14.458, 6.786, 16.646], [-18.424, 4.352, 16.51], [-17.091, 6.788, 16.61], [-21.067, 4.348, 16.548], [-19.728, 6.784, 16.638], [-23.62, 4.354, 16.655], [-22.319, 6.783, 16.716], [-26.092, 4.356, 16.67], [-24.855, 6.784, 16.784], [-28.634, 4.35, 16.556], [-27.387, 6.786, 16.725], [-17.094, 5.17, 18.702], [-15.803, 7.704, 18.71], [-19.68, 5.168, 18.72], [-18.388, 7.703, 18.707], [-22.26, 5.162, 18.773], [-20.971, 7.715, 18.753], [-24.851, 5.162, 18.828], [-23.555, 7.735, 18.824], [-27.445, 5.162, 18.78], [-26.15, 7.735, 18.831], [-14.51, 5.169, 18.726], [-28.735, 7.72, 18.76], [-15.802, 4.352, 20.956], [-14.509, 6.839, 20.956], [-18.388, 4.352, 20.956], [-17.095, 6.839, 20.956], [-20.974, 4.352, 20.956], [-19.681, 6.839, 20.956], [-23.559, 4.352, 20.956], [-22.266, 6.839, 20.956], [-26.145, 4.352, 20.956], [-24.852, 6.839, 20.956], [-28.731, 4.352, 20.956], [-27.438, 6.839, 20.956], [-17.095, 5.181, 23.112], [-15.802, 7.667, 23.112], [-19.681, 5.181, 23.112], [-18.388, 7.667, 23.112], [-22.266, 5.181, 23.112], [-20.974, 7.667, 23.112], [-24.852, 5.181, 23.112], [-23.559, 7.667, 23.112], [-27.438, 5.181, 23.112], [-26.145, 7.667, 23.112], [-14.509, 5.181, 23.112], [-28.731, 7.667, 23.112]]}, "structure_relaxed_by_DFT": {"cell_angstrom": [[0.0, 4.973, 0.0], [-15.515, 0.0, 0.0], [0.0, 0.0, 28.612]], "elements": ["Al", "Al", "Al", "Al", "Al", "N", "N", "N", "N", "N", "Al", "Al", "Al", "Al", "Al", "N", "N", "N", "N", "N", "Al", "Al", "Al", "Al", "Al", "N", "N", "N", "N", "N", "Al", "Al", "Al", "Al", "Al", "N", "N", "N", "N", "N", "Al", "Al", "Al", "Al", "Al", "N", "N", "N", "N", "N", "Al", "Al", "Al", "Al", "Al", "N", "N", "N", "N", "N", "Al", "Al", "Al", "Al", "Al", "N", "N", "N", "N", "N", "Al", "Al", "Al", "Al", "Al", "N", "N", "N", "N", "N", "Os", "Os", "Os", "Os", "Os", "Os", "Os", "Os", "Os", "Os", "Os", "Os", "Os", "Os", "Os", "Os", "Os", "Os", "Os", "Os", "Os", "Os", "Os", "Os", "Os", "Os", "Os", "Os", "Os", "Os", "Os", "Os", "Os", "Os", "Os", "Os", "Os", "Os", "Os", "Os", "Os", "Os", "Os", "Os", "Os", "Os", "Os", "Os"], "positions_angstrom": [[-12.412, 0.126, 5.695], [-9.308, 0.126, 5.695], [-6.206, 0.126, 5.695], [-3.103, 0.126, 5.695], [-15.514, 0.126, 5.695], [-12.412, 1.876, 5.5], [-9.309, 1.876, 5.5], [-6.206, 1.876, 5.5], [-3.103, 1.876, 5.5], [0.0, 1.876, 5.5], [-10.86, 2.459, 6.265], [-7.757, 2.459, 6.265], [-4.654, 2.459, 6.265], [-1.551, 2.459, 6.265], [-13.963, 2.459, 6.265], [-10.86, 4.358, 6.333], [-7.757, 4.358, 6.333], [-4.654, 4.358, 6.333], [-1.551, 4.358, 6.333], [-13.963, 4.358, 6.333], [-10.86, 0.015, 8.169], [-7.757, 0.015, 8.169], [-4.654, 0.015, 8.169], [-1.551, 0.015, 8.169], [-13.963, 0.015, 8.169], [-10.86, 1.901, 8.143], [-7.757, 1.901, 8.143], [-4.654, 1.901, 8.143], [-1.552, 1.901, 8.143], [-13.963, 1.901, 8.143], [-12.412, 2.483, 9.022], [-9.309, 2.483, 9.022], [-6.206, 2.483, 9.022], [-3.103, 2.483, 9.022], [0.0, 2.483, 9.022], [-12.412, 4.38, 9.022], [-9.309, 4.38, 9.022], [-6.206, 4.38, 9.022], [-3.103, 4.38, 9.022], [0.0, 4.38, 9.022], [-12.41, 4.971, 10.84], [-9.309, 4.969, 10.851], [-6.208, 4.971, 10.838], [-3.102, 4.974, 10.818], [-0.002, 4.974, 10.819], [-12.416, 1.896, 10.82], [-9.309, 1.896, 10.822], [-6.203, 1.896, 10.819], [-3.1, 1.895, 10.813], [-0.005, 1.895, 10.813], [-10.864, 2.481, 11.703], [-7.754, 2.482, 11.702], [-4.647, 2.488, 11.687], [-1.553, 2.49, 11.684], [-13.972, 2.487, 11.688], [-10.862, 4.38, 11.769], [-7.755, 4.38, 11.765], [-4.646, 4.38, 11.717], [-1.552, 4.38, 11.707], [-13.973, 4.38, 11.72], [-10.887, 4.967, 13.603], [-7.727, 4.967, 13.597], [-4.61, 4.963, 13.529], [-1.556, 4.963, 13.513], [-14.011, 4.963, 13.534], [-10.876, 1.876, 13.476], [-7.74, 1.875, 13.476], [-4.623, 1.867, 13.466], [-1.555, 1.865, 13.467], [-13.998, 1.867, 13.466], [-12.455, 2.468, 14.35], [-9.307, 2.449, 14.366], [-6.163, 2.47, 14.349], [-3.083, 2.482, 14.353], [-15.541, 2.482, 14.352], [-12.495, 4.336, 14.411], [-9.303, 4.334, 14.507], [-6.124, 4.336, 14.402], [-3.068, 4.338, 14.367], [-0.046, 4.338, 14.369], [-15.758, 4.374, 16.529], [-14.472, 6.808, 16.659], [-18.427, 4.375, 16.527], [-17.095, 6.808, 16.626], [-21.062, 4.369, 16.566], [-19.72, 6.809, 16.653], [-23.616, 4.375, 16.665], [-22.304, 6.808, 16.727], [-26.102, 4.376, 16.678], [-24.856, 6.814, 16.782], [-28.646, 4.369, 16.574], [-27.409, 6.808, 16.736], [-17.097, 5.195, 18.705], [-15.808, 7.706, 18.708], [-19.682, 5.194, 18.723], [-18.387, 7.706, 18.705], [-22.262, 5.192, 18.764], [-20.968, 7.714, 18.753], [-24.853, 5.196, 18.793], [-23.554, 7.72, 18.81], [-27.448, 5.192, 18.767], [-26.154, 7.72, 18.814], [-14.513, 5.193, 18.728], [-28.742, 7.715, 18.76], [-15.804, 4.359, 20.901], [-14.512, 6.845, 20.901], [-18.39, 4.359, 20.901], [-17.097, 6.845, 20.901], [-20.976, 4.359, 20.901], [-19.683, 6.845, 20.901], [-23.562, 4.359, 20.901], [-22.269, 6.845, 20.901], [-26.148, 4.359, 20.901], [-24.855, 6.845, 20.901], [-28.733, 4.359, 20.901], [-27.44, 6.845, 20.901], [-17.097, 5.187, 23.057], [-15.804, 7.674, 23.057], [-19.683, 5.187, 23.057], [-18.39, 7.674, 23.057], [-22.269, 5.187, 23.057], [-20.976, 7.674, 23.057], [-24.855, 5.187, 23.057], [-23.562, 7.674, 23.057], [-27.44, 5.187, 23.057], [-26.148, 7.674, 23.057], [-14.512, 5.187, 23.057], [-28.733, 7.674, 23.057]]}, "run_times": ["search of a film's placings with PET-MAD (128 atoms): 76 s on 16 vCPUs (AMD EPYC).", "r²SCAN+rVV10 relaxation of a slab, 5 runs (48 to 128 atoms): 75 to 406 s each on 16 vCPUs (Intel Xeon).", "r²SCAN+rVV10 levels of a slab (128 atoms): 150 s on 16 vCPUs (Intel Xeon)."]}